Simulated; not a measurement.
{"formula": "ZnGa2SiAs4", "space_group": "I-42m", "property": "piezoelectric response", "method": {"name": "r²SCAN, from the Berry phases and stresses of strained cells, the Born charges and the vibrations at Γ, at 0 K", "program": "dft", "known_error": "In our tests of r²SCAN on three crystals like wurtzite, d₃₃ was 2 to 20% from the measured one, and a soft crystal's coefficients, or those whose electrons' and atoms' parts largely cancel, can be much further off."}, "notes": ["The coefficients are the independent ones of one domain, in Voigt's notation, with x along a and y in the plane of a and b. e is for a held strain, and d for a free crystal.", "The remaining notes are on the crystal's structure and ground state.", "The gap in r²SCAN is typically 20 to 30% too narrow, by our tests."], "caution": "Some of these results are doubtful; see the notes after them.", "values": {"largest_longitudinal_e_C_per_m2": 0.18, "largest_longitudinal_d_pC_per_N": 1.5, "largest_shear_d_pC_per_N": 3.2, "size_of_hydrostatic_d_pC_per_N": 0.0, "largest_longitudinal_g_mV_m_per_N": 12.8, "largest_thickness_coupling_k2_percent": 0.2, "largest_shear_thickness_coupling_k2_percent": 0.4, "largest_clamped_film_e31f_C_per_m2": 0.19, "largest_harvesting_figure_GPa": 0.3, "e_C_per_m2": {"e14": 0.14, "e36": 0.19}, "d_pC_per_N": {"d14": 2.3, "d36": 3.2}, "elastic_constants_GPa": {"C11": 120, "C12": 51.0, "C13": 53.3, "C33": 118, "C44": 62.1, "C66": 60.4}}, "structure": {"cell": {"a": 5.638, "c": 11.122}, "sites": [["Zn", "2a", 0, 0, 0], ["Ga", "4d", 0, 0.5, 0.25], ["Si", "2b", 0, 0, 0.5], ["As", "8i", 0.2435, 0.2435, 0.3781]], "relaxed_in": "r²SCAN", "starting_structure": "a calculated one from the Alexandria database"}, "ground_state": {"method": "r²SCAN", "program": "dft", "energy_above_hull_meV_per_atom": 1, "magnetic_order": "none"}, "notes_on_the_results": {"notes": ["The longitudinal e is largest in size along (x, y, z) = (0.58, 0.58, 0.58), at +0.18 C/m². Of that, +0.83 comes from the electrons with the atoms held, and −0.65 from the atoms' shifts.", "A plate's most nearly longitudinal thickness vibration has a coupling k² of up to 0.2%, with the plate's normal along (x, y, z) = (0.58, 0.58, 0.58). Along it, the static permittivity with the cell held is 13.2, and the stiffness against stretching is 157 GPa. A shear thickness vibration's k² is up to 0.4%, with the normal along (x, y, z) = (0.71, 0.00, 0.70).", "In a film that its substrate holds in the plane, the transverse coefficient e₃₁,f, which is the charge on its faces for a stretch in the plane, is up to 0.19 C/m² in size, with the film's normal along c. The harvesting figure e₃₁,f²/ε is up to 0.3 GPa, with the normal along c, where the film's relative permittivity is 13.1.", "In size, the largest longitudinal d is 1.5 pC/N, along (x, y, z) = (0.58, 0.58, 0.58). The largest voltage coefficient g of a plate with electrodes on its faces, which is d over the free crystal's permittivity, both along its normal, is 12.8 mV m/N, along (x, y, z) = (0.58, 0.58, 0.58). The largest shear coefficient of any cut is 3.2 pC/N in size, with the field along c, and the shear in the plane normal to the field. The crystal isn't polar, so an equal pressure on all sides gives no polarisation.", "The electrons' and the atoms' parts largely cancel, so e and the figures that follow from it are rough."]}, "run_times": {"this_property": ["r²SCAN DFPT Γ-point phonons, permittivity and Born charges with their ground state (8 atoms, 147 k-points, 256-point k-mesh for the field's response in a reduced basis): 11 min on 16 vCPUs (AMD EPYC).", "r²SCAN DFPT permittivity and Born charges with their ground state (8 atoms, 600 k-points, 1,920-point k-mesh for the field's response in a reduced basis): 16 min on 16 vCPUs (Intel Xeon).", "r²SCAN single point with Berry-phase polarisation, 5 runs (8 atoms, 6×6×6 k-mesh): 58 to 89 s each on 4 vCPUs (Intel Xeon), summing to 6.3 min.", "Together these used 7.6 vCPU-hours."]}}